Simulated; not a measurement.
{"formula": "Sc5Au4Al", "space_group": "P4/mmm", "property": "Bader charges", "method": {"name": "r²SCAN, with Bader's analysis of the density", "program": "our DFT code", "known_error": "In our tests on over 100 crystals, our DFT code's and VASP's mean charges of an element differed by 0.01 e in the median, and by about 0.3 e at most, in perchlorates, where our DFT code's match a calculation with all the electrons."}, "notes": ["Sites are numbered by element in the order of the structure's list, and are given only where an element's atoms differ by 0.05 e or more.", "A Bader charge is not an oxidation state: in a salt it's usually smaller, and in an alloy it also counts how the atoms share the space.", "Our own script averages the atoms' charges, and gives any maximum of the density on a bond between two like atoms of a non-metal or metalloid to those atoms.", "Electrons between the atoms, as in an electride, count as an atom's unless the density has a maximum there.", "The values leave out spin–orbit coupling."], "structure": {"cell": {"a": 3.378, "c": 16.998}, "sites": [["Sc", "1a", 0, 0, 0], ["Sc", "2g", 0, 0, 0.2001], ["Sc", "2g", 0, 0, 0.3987], ["Au", "2h", 0.5, 0.5, 0.0986], ["Au", "2h", 0.5, 0.5, 0.3049], ["Al", "1d", 0.5, 0.5, 0.5]], "relaxed_in": "r²SCAN", "starting_structure": "a calculated one from the Alexandria database"}, "values": {"mean_charges_e": {"Sc": 1.59, "Au": -1.7, "Al": -1.16}, "charges_of_unlike_sites_e": {"Sc1": 1.66, "Sc2": 1.66, "Sc3": 1.5, "Au1": -1.67, "Au2": -1.73}, "mean_basin_volumes_Å3": {"Sc": 11.3, "Au": 28.0, "Al": 25.4}}, "ground_state": {"method": "r²SCAN", "program": "our DFT code", "energy_above_hull_meV_per_atom": 27, "magnetic_order": "none"}, "run_times": {"this_property": ["Our DFT code, r²SCAN single point with Bader charges (10 atoms, 484 k-points): 23 s on 4 vCPUs (AMD EPYC)."]}}